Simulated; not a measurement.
{"formula": "Sc2SiP", "space_group": "Cmcm", "property": "optical response and colour of a metal", "method": {"name": "r²SCAN", "program": "dft", "known_error": "In our tests on 21 metals, its reflectance near 633 nm missed the measured one by 4 percentage points in the median, but by 19 to 28 in copper, TiN and AuAl₂, and in an earlier test by 38 in VN."}, "notes": ["The spectrum is that of independent particles, without local fields or spin–orbit coupling. The free electrons' damping isn't calculated, but taken as 0.1 eV. The transitions between bands are smeared by 0.1 eV, and their lifetimes, which would smooth peaks and dips, are left out.", "A reflectance is a flat surface's at normal incidence, and the colour is that of its mirror reflection in daylight. They and ε are means over polarisations. The film is free-standing and has that mean ε, and the sunlight is AM1.5G. The sphere is far smaller than the wavelength, and a value for a range is a mean over photon energy.", "The lowest plasmon is taken as the first energy at which ε₁ rises through zero with an ε₂ under 2, or under 5 if that zero is sharp. The strongest peak of energy loss can lie far higher. Over 8 eV ε₁ often grazes zero, so the plasmon can be many eV wide, and another zero could have counted. Its energy hasn't been tested against measurement."], "structure": {"cell": {"a": 3.897, "b": 20.636, "c": 3.7}, "sites": [["Sc", "4c", 0, 0.0653, 0.25], ["Sc", "4c", 0, 0.3139, 0.25], ["Si", "4c", 0, 0.4609, 0.25], ["P", "4c", 0, 0.1877, 0.25]], "relaxed_in": "r²SCAN", "starting_structure": "a calculated one from the Alexandria database"}, "values": {"unscreened_plasma_energy_of_free_electrons_eV": 3.01, "least_unscreened_plasma_energy_over_polarisations_eV": 2.4, "polarisation_of_plasmon_and_onset": "along c", "lowest_plasmon_eV": 17.1, "interband_onset_eV": null, "reflectance_percent": {"450 nm": 44, "550 nm": 45, "633 nm": 41, "650 nm": 41}, "permittivity_at_633_nm": {"ε1": 9.1, "ε2": 13}, "interband_ε2": {"0.5 eV": 18, "0.75 eV": 15, "1 eV": 14, "1.25 eV": 15, "1.5 eV": 15, "2 eV": 13, "3 eV": 14, "5 eV": 9.0}, "colour_CIELAB": {"L*": 72, "a*": -2, "b*": 0, "C*": 2}, "sunlight_absorbed_by_an_opaque_piece_percent": 55, "daylight_through_a_10_nm_film_percent": 29, "width_of_hyperbolic_range_eV": 0.0, "absorption_of_a_small_sphere_in_water_um2_per_um3": {"400 to 700 nm": 12, "700 to 1350 nm": 5.7}, "mean_interband_ε2_from_800_to_2500_nm": 15}, "ground_state": {"method": "r²SCAN", "program": "dft", "energy_above_hull_meV_per_atom": 16, "magnetic_order": "none"}, "notes_on_the_results": {"notes": ["The free electrons' plasma energy is 3.01 eV (2.6 along a, 2.4 along b and 3.8 along c). The plasmon is given for light polarised along c, where the crystal conducts best. That polarisation's ε₁ first rises through zero at 0.77 eV, but with an ε₂ of 17 that is too damped to count as a plasmon. The lowest zero that is sharp, or has little loss, is the plasmon at 17.10 eV.", "Up to 8 eV, the mean ε₂ of the transitions between bands has local peaks of 18 at 0.5 eV and 15 at 2.3 eV. For light polarised along c, the ε₂ of the transitions between bands is already over 1 at 0.3 eV, the lowest energy that is looked at, so no onset is given. A clear window, in which it stays under 1 just above the plasmon, is looked for only where the plasmon lies under 5 eV.", "At 633 nm, depending on the polarisation, it reflects 39% along a, 46% along b and 39% along c, a contrast of 7 points.", "The absorption of a small sphere of it in water has no strong, clear peak between 0.5 and 5 eV, but rises to 53 μm² per μm³ by 5 eV. The sphere's plasmon needs ε₁ near −3.5 and a small ε₂.", "From 4.35 eV to 5.09 eV, ε₁ is negative for one polarisation and positive for another, and that is the widest of several such stretches. But to count as hyperbolic it has to be larger in size than ε₂ in both, and no such range is 0.05 eV wide. Within that stretch it comes nearest at 4.76 eV, where ε is 1.2 + 9.9i along a, 1.6 + 9.5i along b and −1.3 + 9.2i along c."]}, "run_times": {"this_property": ["r²SCAN single point with independent-particle optics (8 atoms, 480 k-points, 64 empty bands, k·p interpolation between the k-points): 10 min on 4 vCPUs (AMD EPYC)."]}}